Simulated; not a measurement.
{"formula": "BaLaB12", "space_group": "P4/mmm", "property": "optical response and colour of a metal", "method": {"name": "r²SCAN", "program": "dft", "known_error": "In our tests on 21 metals, its reflectance near 633 nm missed the measured one by 4 percentage points in the median, but by 19 to 28 in copper, TiN and AuAl₂, and in an earlier test by 38 in VN."}, "notes": ["The spectrum is that of independent particles, without local fields or spin–orbit coupling. The free electrons' damping isn't calculated, but taken as 0.1 eV. The transitions between bands are smeared by 0.1 eV, and their lifetimes, which would smooth peaks and dips, are left out.", "A reflectance is a flat surface's at normal incidence, and the colour is that of its mirror reflection in daylight. They and ε are means over polarisations. The film is free-standing and has that mean ε, and the sunlight is AM1.5G. The sphere is far smaller than the wavelength, and a value for a range is a mean over photon energy.", "r²SCAN misplaces the f levels of La, so the transitions from or to them are unreliable.", "The lowest plasmon is taken as the first energy at which ε₁ rises through zero with an ε₂ under 2, or under 5 if that zero is sharp. The strongest peak of energy loss can lie far higher."], "structure": {"cell": {"a": 4.203, "c": 8.418}, "sites": [["Ba", "1a", 0, 0, 0], ["La", "1b", 0, 0, 0.5], ["B", "2h", 0.5, 0.5, 0.1036], ["B", "2h", 0.5, 0.5, 0.4008], ["B", "8t", 0.2023, 0.5, 0.2538]], "relaxed_in": "r²SCAN", "starting_structure": "a calculated one from the Materials Project"}, "values": {"unscreened_plasma_energy_of_free_electrons_eV": 4.12, "least_unscreened_plasma_energy_over_polarisations_eV": 3.64, "polarisation_of_plasmon_and_onset": "across c", "lowest_plasmon_eV": 1.43, "interband_onset_eV": null, "width_of_clear_window_above_plasmon_eV": 0.63, "reflectance_percent": {"450 nm": 29, "550 nm": 27, "633 nm": 19, "650 nm": 17}, "permittivity_at_633_nm": {"ε1": 6.3, "ε2": 0.83}, "interband_ε2": {"0.5 eV": 14, "0.75 eV": 4.4, "1 eV": 1.3, "1.25 eV": 0.55, "1.5 eV": 0.32, "2 eV": 0.71, "3 eV": 5.4, "5 eV": 8.3}, "colour_CIELAB": {"L*": 58, "a*": -8, "b*": -5, "C*": 9}, "sunlight_absorbed_by_an_opaque_piece_percent": 60, "daylight_through_a_10_nm_film_percent": 67, "width_of_hyperbolic_range_eV": 0.0, "absorption_of_a_small_sphere_in_water_um2_per_um3": {"400 to 700 nm": 6.7, "700 to 1350 nm": 20}, "mean_interband_ε2_from_800_to_2500_nm": 3.1}, "ground_state": {"method": "r²SCAN", "program": "dft", "energy_above_hull_meV_per_atom": 0, "magnetic_order": "none"}, "notes_on_the_results": {"notes": ["The free electrons' plasma energy is 4.12 eV (4.3 across c and 3.6 along c). The plasmon is given for light polarised across c, where the crystal conducts best. With the transitions between bands, the lowest plasmon lies at 1.43 eV, where that polarisation's ε₁ rises through zero and ε₂, with the free electrons' part, is 0.75. By axis, the lowest plasmons are: 1.43 eV across c and 1.47 eV along c.", "Up to 8 eV, the mean ε₂ of the transitions between bands has local peaks of 9.8 at 4.3 eV and 8.2 at 6.8 eV. For light polarised across c, the ε₂ of the transitions between bands is already over 1 at 0.3 eV, the lowest energy that is looked at, so no onset is given. But it falls under 1 higher up. Counting only energies below 5 eV, it stays there longest from 0.55 eV, and that stretch ends at 2.05 eV. It stays under 1 from the plasmon up to 2.05 eV, which is a clear window of 0.63 eV.", "Between 0.5 and 5 eV, a small sphere of it in water absorbs with its most prominent peak at 1.25 eV, where its cross-section for each volume is 101 μm² per μm³ and ε is −3.3 + 1.1i for the polarisation that absorbs most. The sphere's plasmon needs ε₁ near −3.5 and a small ε₂.", "From 7.65 eV to 7.76 eV, ε₁ is negative for one polarisation and positive for another. But to count as hyperbolic it has to be larger in size than ε₂ in both, and no such range is 0.05 eV wide. Within that stretch it comes nearest at 7.72 eV, where ε is 0.48 + 6.1i across c and −0.14 + 6.5i along c."]}, "run_times": {"this_property": ["r²SCAN single point with independent-particle optics (14 atoms, 384 k-points, 67 empty bands, k·p interpolation between the k-points): 8.9 min on 4 vCPUs (AMD EPYC)."]}}